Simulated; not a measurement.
{"formula": "AgBi2TaO6", "space_group": "P2_1/c", "property": "spin–orbit splittings at the band edges", "method": {"name": "r²SCAN with spin–orbit coupling", "program": "dft", "known_error": "In our tests on 11 semiconductors with no atom heavier than tellurium, r²SCAN's split-off energies were typically 5% under the measured ones (in Carrier and Wei, arXiv:cond-mat/0403409), while its gaps are usually too narrow, and its spin splittings have had only one test against measurement (Sakano et al., arXiv:1205.3005)."}, "notes": ["The bands, and so the gap, were made self-consistent with spin–orbit coupling, with no atom moved.", "The crystal has an inversion, which with time reversal keeps every level twofold, so no band's spins are split.", "Coordinates of k are in the reciprocal axes of the conventional cell.", "The remaining notes are on the crystal's structure and ground state.", "r²SCAN puts Cu's and Ag's filled d levels too high, so such a compound's gap is typically 0.8 to 1.5 eV too narrow, and can close.", "With spin–orbit coupling a gap in r²SCAN is usually too narrow, so it needn't be nearer the real one than the gap without."], "structure": {"cell": {"a": 5.742, "b": 5.26, "c": 11.191, "beta": 119.12}, "sites": [["Ag", "2a", 0, 0, 0], ["Bi", "4e", 0.2071, 0.0449, 0.7182], ["Ta", "2d", 0.5, 0, 0.5], ["O", "4e", 0.1573, 0.1953, 0.4232], ["O", "4e", 0.3015, 0.7636, 0.8653], ["O", "4e", 0.4164, 0.6732, 0.1356]], "relaxed_in": "r²SCAN", "starting_structure": "a calculated one from the Alexandria database"}, "values": {"r²SCAN_gap_without_the_coupling_eV": 2.34, "r²SCAN_gap_with_the_coupling_eV": 2.17, "valence_top_at": "zone-boundary point k = (0, 0.5, 0.5)", "conduction_bottom_at": "Γ", "valence_spin_splitting_meV": 0, "valence_spin_splitting_coefficient_α_eV_Å": 0, "conduction_spin_splitting_meV": 0, "conduction_spin_splitting_coefficient_α_eV_Å": 0}, "ground_state": {"method": "r²SCAN", "program": "dft", "energy_above_hull_meV_per_atom": 51, "magnetic_order": "none"}, "notes_on_the_results": {"notes": ["Without the coupling, neither edge is a threefold level that lies clear of the other bands, so no split-off energy is given."]}, "run_times": {"this_property": ["r²SCAN+SOC single point with band energies (20 atoms, 36 k-points, with a search for the band edges over many further k-points): 16 s on 16 vCPUs (AMD EPYC)."]}}